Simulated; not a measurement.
{"series": "XPS lines: interstitial H in a stack of amorphous SiO₂ on amorphous InGaZnO₄, by its depth at interface 2, amorphous InGaZnO₄ over amorphous SiO₂", "what_changes": "its depth. The atom with the hole differs too, as each member says", "about": "These values are gathered from the members' own records, and the series may have further members that aren't given here. A pair of members is compared in the methods that have both. The methods disagree on it if two put it in opposite orders, each by more than any stated margin, and it's otherwise too close to tell if one is within that margin. Signs are counted likewise. A percentage is null where the mean size is within the margin. Agreement between methods doesn't show that they're right.", "quantities": [{"quantity": "the change that the defect makes in an atom's O 1s binding energy, in eV, with the defect in charge +1", "methods_and_checks": ["XPS binding energies by ΔSCF in VASP 6.6.1, with plane waves to 420 eV and PAW potentials, in the screened hybrid HSE06, the meta-GGA r²SCAN and the GGA PBEsol, each self-consistent. A binding energy is the total energy with one core electron taken from one atom, less the ground state's, with the atoms held. The valence electrons relax about the hole. The hole is spherical and has no spin, and the other core electrons are frozen, so there are no multiplets, spin–orbit splittings, satellites or widths. The structures were relaxed beforehand in our DFT code's HSE06. The runs have the one k-point (¼, ¼, ¼). The electron leaves the cell, and the hole's periodic images are removed by this study's own solution of Komsa and Pasquarello's model, with the layers' calculated optical permittivities. That leaves a lone hole at its nearest interface, with the thick layer on each side going on for ever, and with any layer of under 8.5 Å between them as it is. No layer has free carriers. The defect has the lowest form that a search found near its site, from starts that were built by rule or proposed by learned potentials. It's named as it was built, and its bonds show what it became. Only a few of the added and near atoms have a hole. Most near ones were picked for a bond to an added atom or for the largest change of their potential in our DFT code, so they aren't typical. Each charge has the spin that a search for lower electronic states found in our DFT code, and keeps it with the hole. Of the charges that stayed at the defect, those given are up to three that HSE06 has lowest as the Fermi level crosses the upper half of the gap of amorphous InGaZnO₄, with the one at its top, and the neutral one of a bare O vacancy. None under −4 was tried, and those over +4 only for some impurities and added protons. The defect's own images are removed by that model too, with static permittivities, and its cell is lined up with the clean stack at the far atoms. Each binding energy is calculated as a difference from the same line in a gas, and put on an absolute scale by the measured O 1s at 539.9 eV in H₂O (as given in Huang, J. Chem. Theory Comput., 20, 7990, 2024). A shift uses no measured value. The valence edge of amorphous InGaZnO₄ is its bulk's, at the layer's middle in the clean stack, in each functional's own bands, and a crystal's includes spin–orbit coupling. Its distance from this cell's last filled level is our DFT code's, with r²SCAN's for PBEsol. A measurement from the Fermi level is higher by that level's height over the edge. Against measurements, this study's HSE06 values (r²SCAN's at metals) were off on average by 0.32 eV (28.4%) in 55 shifts of atoms at interfaces or defects (with the right sign in 50 of the 51 of 0.3 eV or more), 0.33 eV (12.1%) in 16 shifts between layers (with the right sign in 16 of the 16 of 0.3 eV or more) and 0.42 eV (42% of a typical shift of 1 eV) in 38 lines counted from another element's or from a metal's Fermi level. Our marks are 25% with nine right signs in ten for each of the first two groups, and 0.5 eV for the third. By those, the first misses. Without GeO₂'s values, whose miss led us to change Ge's PAW file, the first group was 0.29 eV (26.6%) off, and the first misses. 49 more measured values have no calculated one. A measured peak's assignment to a bonding is itself often inferred, and some were measured on another shell, as Ga's and Ge's 3d. Of the shifts in the first two groups, O's 12 were 0.50 eV (32.1%) off. As a test of the frozen core, HSE06's shifts between gas molecules were set against all-electron ΔSCF in PySCF: O 1s was, on average over 15 shifts, 0.02 eV (1%) off. Each value is one atom's, in one small model, and atoms of one bonding differ by a few tenths of an eV in a glass. The core is frozen but for the hole."], "members": [{"member": "interstitial H, 4.1 Å into the amorphous SiO₂ from interface 2: O93, bonded to the added H, with bonds to two Si and one H", "HSE06": 3.19, "r²SCAN": 3.15, "PBEsol": 2.98}, {"member": "interstitial H, 4.1 Å into the amorphous SiO₂ from interface 2: O96, 1.5 Å from the defect's centre, with bonds to two Si", "HSE06": 1.62, "r²SCAN": 1.6, "PBEsol": 1.55}, {"member": "interstitial H, 0.6 Å into the amorphous SiO₂ from interface 2: O211, bonded to the added H, with bonds to one H, one Si and one Zn", "HSE06": 3.68, "r²SCAN": 3.6, "PBEsol": 3.39}, {"member": "interstitial H, 2.5 Å into the amorphous InGaZnO₄ from interface 2: O211, 1.7 Å from the defect's centre, with bonds to one Si and one Zn", "HSE06": 0.61, "r²SCAN": 0.6, "PBEsol": 0.61}, {"member": "interstitial H, 2.5 Å into the amorphous InGaZnO₄ from interface 2: O232, bonded to the added H, with bonds to two Zn, one H and one In", "HSE06": 1.7, "r²SCAN": 1.68, "PBEsol": 1.49}], "agreement": {"margin": 0.1, "all methods": {"on_each_member's_sign": {"agree": 5, "disagree": 0}, "on_each_pair's_order": {"agree": 9, "disagree": 0, "too_close_to_tell": 1}}, "r²SCAN against HSE06": {"on_each_member's_sign": {"agree": 5, "disagree": 0}, "on_each_pair's_order": {"agree": 9, "disagree": 0, "too_close_to_tell": 1}, "mean_difference": -0.034, "mean_absolute_difference_as_percent_of_the_mean_size": 1.6, "mean_absolute_difference_in_changes_between_members_as_percent_of_their_mean_size": 2.1}, "PBEsol against HSE06": {"on_each_member's_sign": {"agree": 5, "disagree": 0}, "on_each_pair's_order": {"agree": 9, "disagree": 0, "too_close_to_tell": 1}, "mean_difference": -0.156, "mean_absolute_difference_as_percent_of_the_mean_size": 7.2, "mean_absolute_difference_in_changes_between_members_as_percent_of_their_mean_size": 9.3}}}]}